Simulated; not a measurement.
{"formula": "TmAu3", "space_group": "Pmmn", "property": "relaxed structure and ground state", "method": {"name": "r²SCAN+rVV10", "program": "our DFT code", "spin_orbit_shift_from": {"band gap": "r²SCAN+SOC in VASP"}, "in_general": "The crystal is relaxed with density functional theory in our DFT code, a plane-wave PAW code, using r²SCAN+rVV10, with spin. That is r²SCAN, a meta-GGA functional, with the nonlocal rVV10 term for dispersion forces. DFT starts from a learned potential's guess (PET-MAD or PET-OMat) where that lies near the starting structure, and from the starting structure too where the guess goes far. A few collinear magnetic orders are tried wherever a moment survives, and the relaxation keeps the starting symmetry unless such an order lowers it. All this is at 0 K, for perfectly ordered crystals, without zero-point energy, spin–orbit coupling or a Hubbard U.", "caveats": ["Holding 4f in the core leaves false steps in formation energy. Beyond La's own error against measurement, our sesquioxides in plain r²SCAN are bound too weakly by 0.4 eV for each Pr, 0.25 for Nd and 0.1 for Sm, and too strongly by up to 0.1 for Tb to Er and 0.2 for Tm.", "The steps are smaller in alloys. The energy above competing phases mostly cancels these steps. A frozen 4f shell overstates the lanthanides' contraction. In our r²SCAN tests against measured cells, insulators' volumes were typically 2% too large with Pr or Nd and 1 to 2% too small with Dy to Tm, against 0.5% too large with Y, La or Lu.", "Our PAW files hold the 4f electrons of Tm in the core, as those of a trivalent ion, so its 4f moments and levels are left out unless a method treats that shell by name."]}, "notes": ["Tm is calculated as trivalent, with its 4f electrons held in the core, so their moment and levels are left out. Its PAW file is pslibrary's, regenerated by Quantum ESPRESSO 7.5's atomic code with an added f projector that was set by agreement with VASP.", "Holding 4f in the core leaves false steps in formation energy. Beyond La's own error against measurement, our sesquioxides in plain r²SCAN are bound too weakly by 0.4 eV for each Pr, 0.25 for Nd and 0.1 for Sm, and too strongly by up to 0.1 for Tb to Er and 0.2 for Tm. Gd's and Lu's, with 4f in the valence, are 0.15 and 0.2 too weak on that scale. The steps are smaller in alloys. The energy above competing phases mostly cancels these steps. A frozen 4f shell overstates the lanthanides' contraction. In our r²SCAN tests against measured cells, insulators' volumes were typically 2% too large with Pr or Nd and 1 to 2% too small with Dy to Tm, against 0.5% too large with Y, La or Lu."], "values": {"volume_Å3_per_atom": 18.8, "density_g_per_cm3": 16.78, "band_gap_eV": 0.0, "band_gap_with_spin_orbit_eV": 0.0, "magnetic_order_without_4f_moments": "none"}, "structure": {"origin_choice": 2, "cell": {"a": 4.937, "b": 6.012, "c": 5.067}, "sites": [["Tm", "2a", 0.25, 0.25, 0.156], ["Au", "2b", 0.25, 0.75, 0.1639], ["Au", "4e", 0.25, 0.5048, 0.6616]], "relaxed_in": "r²SCAN+rVV10", "starting_structure": "a calculated one from the Materials Project", "before_relaxation": {"space_group": "Pmmn", "origin_choice": 2, "cell": {"a": 4.958, "b": 6.078, "c": 5.097}, "sites": [["Tm", "2a", 0.25, 0.25, 0.1543], ["Au", "2b", 0.25, 0.75, 0.1644], ["Au", "4e", 0.25, 0.5051, 0.6612]]}}, "notes_on_the_results": {"notes": ["Relaxed TmAu₃: space group Pmmn, 8 atoms in the primitive cell, 18.80 Å³ per atom, 16.78 g/cm³", "Neighbours: Tm has 12 Au at 2.94 to 3.02 Å [anticuboctahedron]. Au1 has 8 Au (2 at 2.92, 2 at 2.94 and 4 at 3.04 Å) and 4 Tm (2 at 2.95 and 2 at 3.01 Å) [anticuboctahedron]. Au2 has 8 Au at 2.92 to 3.06 Å and 4 Tm (1 at 2.94, 1 at 2.98 and 2 at 3.02 Å) [anticuboctahedron].", "Formation energy: −0.797 eV per atom, from hcp Tm (space group P6_3/mmc; taken without spin, though weak 5d moments would lower it by about 25 meV per atom) and fcc Au (space group Fm-3m).", "Magnetism: no moments. No lower state came from starting with parallel spins. Tm's 4f moment is left out, since its 4f electrons are held in the core.", "Band gap (r²SCAN+rVV10): none, so it is a metal. The density of states at the Fermi level, averaged over about 0.1 eV, is 0.31 per eV per atom.", "In VASP's r²SCAN it is a metal with spin–orbit coupling and without it. The coupling raises the density of states at the Fermi level by 0.01 per eV per atom, which would take the value in our DFT code's r²SCAN+rVV10 to 0.32.", "In VASP's r²SCAN the coupling raises the formation energy by 0.006 eV per atom, which would take the value in our DFT code's r²SCAN+rVV10 to −0.791."]}, "run_times": {"this_calculation": ["The learned potential PET-OMat, first guess at the structure, which DFT may not use (8 atoms): 9 s on 4 vCPUs (AMD EPYC).", "Our DFT code, r²SCAN+rVV10 single point, 5 runs (8 atoms): from 6 s (200 k-points, light settings) to 16 s (588 k-points) on 4 vCPUs (AMD EPYC), summing to 49 s.", "Our DFT code, r²SCAN+rVV10 relaxation, 2 runs (8 atoms, 5 steps): 10 s (240 k-points) and 13 s (588 k-points) on 16 vCPUs (Intel Xeon).", "Our DFT code, r²SCAN+rVV10 single point with band energies (8 atoms, 300 k-points, bands at 270 k-points): 11 s on 16 vCPUs (AMD EPYC)."]}}